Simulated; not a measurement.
{"formula": "Cu4Au4Sn", "space_group": "I4/m", "property": "plasma frequency and Fermi velocity", "method": {"name": "r²SCAN", "program": "The DFT code and BoltzTraP2 26.3.1", "known_error": "In our tests on 28 metals, its plasma frequencies missed the measured ones by 13% in the median and were mostly too high, most of all in the magnets Fe and FeSn, at 1.7 and 2.6 times the measured."}, "notes": ["BoltzTraP2 interpolated the bands from 1498 irreducible k-points. The sums over the Fermi surface are at 300 K, without spin–orbit coupling. The plasma frequency is Drude's, unscreened. All electrons are taken to have one mean free path λ, which isn't calculated. Correlations that make electrons heavier are left out."], "structure": {"cell": {"a": 8.054, "c": 4.382}, "sites": [["Cu", "8h", 0.0424, 0.36, 0], ["Au", "8h", 0.2863, 0.636, 0], ["Sn", "2a", 0, 0, 0]], "relaxed_in": "r²SCAN", "starting_structure": "a calculated one from the Alexandria database"}, "values": {"plasma_frequency_eV": 6.42, "rms_fermi_velocity_1e5_m_per_s": 8.83, "resistivity_times_mean_free_path_1e-16_ohm_m2": 11.4, "lowest_plasma_frequency_eV": 5.93, "highest_plasma_frequency_eV": 7.29, "resistivity_times_mean_free_path_along_best_axis_1e-16_ohm_m2": 9.43, "resistivity_times_mean_free_path_along_worst_axis_1e-16_ohm_m2": 12.8}, "ground_state": {"method": "r²SCAN", "program": "dft", "energy_above_hull_meV_per_atom": 86, "magnetic_order": "none"}, "notes_on_the_results": {"notes": ["The plasma frequency is 5.93 eV in the ab plane and 7.29 along c, with a root mean square of 6.42. On their own k-mesh, these sums have 0.32 states per eV and atom at the Fermi level.", "The resistivity times λ is 12.8 × 10⁻¹⁶ Ω m² in the ab plane and 9.43 along c, with a harmonic mean of 11.4."]}, "run_times": {"this_property": ["r²SCAN single point with band energies (9 atoms, 320 k-points, bands at 96 k-points): 37 s on 4 vCPUs (Intel Xeon).", "r²SCAN single point with band energies, 7 runs (9 atoms, 320 k-points): from 12 s (bands at 201 k-points) to 29 s (bands at 320 k-points) on 16 vCPUs, summing to 2.6 min.", "BoltzTraP2, band interpolation and Boltzmann transport, 4 runs (9 atoms, 5 bands): from 7 s (96 irreducible k-points) to 17 s (1,498 irreducible k-points) on 4 vCPUs (AMD EPYC), summing to 47 s.", "Together these used 47 vCPU-minutes."]}}